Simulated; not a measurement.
{"molecule": "MoCl", "what": "The cross section and rate for the ionisation of molybdenum monochloride by electrons, with its polarisability, in the gas", "formula": "ClMo", "about": "Each species is calculated as one molecule in vacuum, in its lowest form found. Molecules are chosen to fill series, and some have never been made.", "series": ["The ions of MCl, in the gas", "The ions of MoX, in the gas", "The ions of MoOₙCl, in the gas", "The ions of Mo(NtBu)ₙCl, in the gas", "The ions of MoCpₙCl, in the gas", "The ions of MoHₙCl, in the gas", "The ions of MoFₙCl, in the gas", "The ions of MoClₙ, in the gas", "The ions of MoClBrₙ, in the gas", "The ions of MoCl(CO)ₙ, in the gas", "The ions of MoCl(PMe3)ₙ, in the gas", "The ions of MoCl(NCMe)ₙ, in the gas"], "method": {"structure": "The lowest form found of the neutral, a sextet, from starts that the learned potential OrbMol-v2 proposed. It was relaxed in ωB97X-D3(BJ), in PySCF.", "cross_section": "The binary-encounter-Bethe (BEB) model of Kim and Rudd (Phys. Rev. A 50, 3954), a formula with no fitted constant, on the binding and kinetic energies of Hartree–Fock orbitals from PySCF 2.15.1. Those are in def2-TZVP. The level with the largest share (99%) of the orbital that ωB97X-D3(BJ)'s ion lacks is moved to ωB97M-V's vertical ionisation energy, as is any that lies above that, and the others keep Hartree–Fock's energies, which are often too deep. The rates depend strongly on those levels, so they're rougher than the peak. It's the total over all the ions that a collision gives, but leaves out excitation followed by autoionisation. Orbitals of like energies are listed together. Atoms beyond Ne have that basis uncontracted, and SBKJC core potentials, after Huo and Kim (Chem. Phys. Lett. 319, 576). Ionisation from those cores is left out.", "on_G₀W₀'s_levels": "The same sum, on ωB97X-D3(BJ)'s orbitals in that basis, with their binding energies from PySCF's G₀W₀ (density-fitted, by analytic continuation), and with no level moved. Each estimates a band of the photoelectron spectrum, without spin–orbit coupling, though beyond about 20 eV a real band often breaks up into satellites. Levels that DFT puts deeper than 40 eV only keep DFT's energies, and are marked so. A level's make-up is Löwdin's, in the free atoms' orbitals. Each spin has levels of its own, which only roughly stand for the ion's multiplets.", "dipole_and_polarisability": "ωB97M-V without its VV10 term, in PySCF, with all electrons in x2c-TZVPPall and diffuse functions. The polarisability is the electronic part alone, from the dipole in small static fields."}, "checks_against_measurements": ["On 1 measured peak cross section of a transition metal's compound, BEB on Hartree–Fock's levels is off by 0.30 Å² (2.0%), but that is too few to judge. BEB on G₀W₀'s levels is off by 9.7%.", "The rates, and the cross sections away from the peak, aren't checked.", "On 23 measured first photoelectron bands of transition metals' compounds (mostly closed shells), G₀W₀ is off by a mean of 0.25 eV (2.6%) and at most 0.7 eV, which passes the limit of 5% that was set beforehand. Their deeper levels aren't checked.", "On 16 measured polarisabilities (of hydrides, halides, three metallocenes and OsO4), ωB97M-V is off by a mean of 0.31 Å³ (3.6%), which passes the limit of 6% that was set beforehand, as do its trends. It had no case like this one, so this counts as unchecked."], "vertical_ionisation_energy_eV": {"ωB97M-V": 8.03, "PBE0-D3(BJ)": 8.19, "r²SCAN-D4": 8.35, "B2GP-PLYP-D3(BJ)": 8.07, "CCSD(T)": 8.17}, "Hartree–Fock_orbitals_[binding_eV,kinetic_eV,electrons]": [[8.4, 27.2, 1, "moved to the ionisation energy"], [9.6, 41.9, 2], [10.7, 51.9, 2], [11.3, 22.1, 2], [12.3, 25.3, 1], [12.5, 28.7, 1], [12.5, 33.3, 2], [27.5, 15.5, 2], [45.3, 50.7, 3], [53.1, 49.2, 3], [77.5, 33.0, 1], [83.4, 32.1, 1]], "BEB_cross_section_Å²": {"10 eV": 0.293, "12 eV": 0.973, "15 eV": 2.63, "20 eV": 4.88, "30 eV": 7.37, "50 eV": 9.0, "70 eV": 9.18, "100 eV": 8.73, "200 eV": 6.76, "500 eV": 3.91, "1000 eV": 2.35}, "its_peak": {"eV": 64, "Å²": 9.2}, "BEB_rate_coefficient_for_Maxwellian_electrons_m³_per_s": {"kT = 2 eV": {"value": 5.3e-16, "with_the_methods'_highest_and_lowest_ionisation_energies": [4.8e-16, 5.3e-16]}, "kT = 3 eV": {"value": 3.5e-15, "with_the_methods'_highest_and_lowest_ionisation_energies": [3.3e-15, 3.5e-15]}, "kT = 5 eV": {"value": 1.9e-14, "with_the_methods'_highest_and_lowest_ionisation_energies": [1.8e-14, 1.9e-14]}, "kT = 10 eV": {"value": 8e-14, "with_the_methods'_highest_and_lowest_ionisation_energies": [7.8e-14, 8e-14]}}, "on_G₀W₀'s_levels": {"G₀W₀_levels_[binding_eV,kinetic_eV,electrons,make-up]": [[8.2, 29.2, 1, "46% Mo 5s, 44% Mo 4d"], [8.4, 47.1, 2, "70% Mo 4d, 27% Cl 3p"], [9.1, 51.3, 2, "99% Mo 4d"], [10.8, 22.5, 2, "94% Cl 3p"], [11.4, 27.2, 2, "72% Cl 3p, 28% Mo 4d"], [11.7, 26.0, 1, "86% Cl 3p"], [12.0, 28.7, 1, "77% Cl 3p"], [23.3, 15.6, 2, "92% Cl 3s"], [42.4, 50.4, 3, "100% Mo 4p", "DFT's"], [46.0, 49.7, 3, "100% Mo 4p", "DFT's"], [69.8, 33.1, 1, "100% Mo 4s", "DFT's"], [72.7, 32.9, 1, "100% Mo 4s", "DFT's"]], "BEB_cross_section_Å²": {"10 eV": 0.574, "12 eV": 1.6, "15 eV": 3.59, "20 eV": 6.06, "30 eV": 8.79, "50 eV": 10.5, "70 eV": 10.6, "100 eV": 9.98, "200 eV": 7.65, "500 eV": 4.39, "1000 eV": 2.63}, "its_peak": {"eV": 62, "Å²": 10.6}, "BEB_rate_coefficient_for_Maxwellian_electrons_m³_per_s": {"kT = 2 eV": 8e-16, "kT = 3 eV": 4.9e-15, "kT = 5 eV": 2.4e-14, "kT = 10 eV": 9.8e-14}, "agreement": "Its first level, at 8.20 eV, is 1% above ωB97M-V's vertical ionisation energy without its spin–orbit shift. Its peak is 16% above that on Hartree–Fock's levels, and its rate at kT = 3 eV is 41% above theirs."}, "in_ωB97M-V": {"dipole_moment_D": 4.79, "mean_polarisability_Å³": 10.2}, "atoms_in_ωB97X-D3(BJ)_Å": "Mo 0.000 0.000 0.000; Cl -2.259 0.000 -0.382", "run_times": ["ωB97X-D3(BJ) relaxations of a neutral species, with its vibrations, and its single points in four functionals and with spin–orbit coupling, and its ions at that structure, its Hartree–Fock orbitals and its dipole in small fields, in PySCF (2 atoms): 183 s on 4 vCPUs (AMD EPYC).", "ωB97X-D3(BJ) single points of a neutral and its cation, with the neutral's Hartree–Fock orbitals and G0W0 levels, in PySCF (2 atoms): 31 s on 4 vCPUs (Intel Xeon)."]}